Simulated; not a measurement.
{"formula": "AuI", "space_group": "P4_2/ncm", "property": "relaxed structure and ground state", "method": {"name": "r²SCAN", "program": "dft", "spin_orbit_shift_from": {"band gap": "r²SCAN+SOC", "formation energy": "r²SCAN+SOC"}, "in_general": "The crystal is relaxed with density functional theory in a plane-wave PAW code, using r²SCAN, a meta-GGA functional, with spin. DFT starts from a learned potential's guess (PET-MAD or PET-OMat) where that lies near the starting structure, and from the starting structure too where the guess goes far. A few collinear magnetic orders are tried wherever a moment survives, and the relaxation keeps the starting symmetry unless such an order lowers it. All this is at 0 K, for perfectly ordered crystals, without zero-point energy, spin–orbit coupling, a Hubbard U or long-range dispersion forces."}, "structure": {"origin_choice": 2, "cell": {"a": 4.381, "c": 14.412}, "sites": [["Au", "4c", 0, 0, 0.5], ["I", "4e", 0.25, 0.25, 0.1468]], "relaxed_in": "r²SCAN", "starting_structure": "a measured one from the Crystallography Open Database", "before_relaxation": {"space_group": "P4_2/ncm", "origin_choice": 2, "cell": {"a": 4.35, "c": 13.73}, "sites": [["Au", "4c", 0, 0, 0.5], ["I", "4e", 0.25, 0.25, 0.153]]}}, "values": {"volume_Å3_per_atom": 34.58, "density_g_per_cm3": 7.78, "formation_energy_eV_per_atom": -0.088, "cohesive_energy_eV_per_atom": 2.43, "band_gap_eV": 1.94, "least_direct_gap_eV": 2.23, "formation_energy_with_spin_orbit_eV_per_atom": -0.051, "band_gap_with_spin_orbit_eV": 1.76, "magnetic_order": "none"}, "measured": ["Measured at an unlisted temperature: a = 4.350 Å and c = 13.730 Å (Wyckoff, Crystal Structures, volume 1, 1963; COD 9008986). The relaxed volume is 6.5% larger. In the measured cell, the relaxed fractional coordinates put every atom within 0.09 Å of its measured place."], "notes_on_the_results": {"notes": ["Relaxed AuI: space group P4_2/ncm, 8 atoms in the primitive cell, 34.58 Å³ per atom, 7.78 g/cm³", "Neighbours: Au has 2 I at 2.62 Å (180° apart) and 4 Au at 3.10 Å. I has 2 Au at 2.62 Å (72° apart).", "The strongest bonds, judged by their lengths, form layers, and the shortest contact between those is I–I at 4.29 Å.", "Formation energy: −0.088 eV per atom, from fcc Au (space group Fm-3m) and solid I₂ (space group Cmce).", "Magnetism: no moments survive from a start with parallel spins.", "Band gap (r²SCAN): 1.94 eV, indirect, from Γ to a point near k = (0.47, 0, 0). The least direct gap is 2.23 eV, at Γ. Here k is in the reciprocal axes of the conventional cell.", "Band gap in r²SCAN, with spin–orbit coupling: 1.76 eV, against 1.94 eV without it. With it the least direct gap is 2.07 eV.", "In r²SCAN the coupling raises the formation energy by 0.037 eV per atom, to −0.051."]}, "run_times": {"this_calculation": ["r²SCAN single point, 2 runs (8 atoms, 32 k-points): 6 s and 9 s (spin-polarised) on 4 vCPUs (AMD EPYC).", "r²SCAN relaxation, 2 runs (8 atoms): 15 s (32 k-points, 7 steps) and 25 s (144 k-points, 5 steps) on 4 vCPUs (AMD EPYC).", "r²SCAN single point with band energies, 3 runs (8 atoms, 32 k-points): from 7 s (bands at 7 k-points) to 13 s (bands at 42 k-points) on 4 vCPUs (AMD EPYC), summing to 30 s.", "r²SCAN+SOC single point with band energies (8 atoms, 32 k-points, bands at 11 k-points): 20 s on 4 vCPUs (AMD EPYC).", "r²SCAN+SOC single point with band energies (8 atoms, 32 k-points, with a search for the band edges over many further k-points): 6 s on 16 vCPUs (AMD EPYC).", "Together these used 8.6 vCPU-minutes."]}}